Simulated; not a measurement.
{"formula": "Ba6Bi2ON", "space_group": "Fm-3m", "property": "Bader charges", "method": {"name": "r²SCAN+rVV10, with Bader's analysis of the density", "program": "our DFT code", "known_error": "In our tests on over 100 crystals, our DFT code's and VASP's mean charges of an element differed by 0.01 e in the median, and by about 0.3 e at most, in perchlorates, where our DFT code's match a calculation with all the electrons."}, "notes": ["A Bader charge is not an oxidation state: in a salt it's usually smaller, and in an alloy it also counts how the atoms share the space.", "Our own script averages the atoms' charges, and gives any maximum of the density on a bond between two like atoms of a non-metal or metalloid to those atoms.", "Electrons between the atoms, as in an electride, count as an atom's unless the density has a maximum there.", "The values leave out spin–orbit coupling."], "structure": {"cell": {"a": 10.921}, "sites": [["Ba", "24e", 0.2514, 0, 0], ["Bi", "8c", 0.25, 0.25, 0.25], ["O", "4a", 0, 0, 0], ["N", "4b", 0.5, 0.5, 0.5]], "relaxed_in": "r²SCAN+rVV10", "starting_structure": "a calculated one from the Alexandria database"}, "values": {"mean_charges_e": {"Ba": 1.2, "Bi": -1.91, "O": -1.5, "N": -1.88}, "mean_basin_volumes_Å3": {"Ba": 29.1, "Bi": 57.8, "O": 16.6, "N": 18.9}}, "ground_state": {"method": "r²SCAN+rVV10", "program": "our DFT code", "energy_above_hull_meV_per_atom": 18, "magnetic_order": "none"}, "run_times": {"this_property": ["Our DFT code, r²SCAN+rVV10 single point with Bader charges (10 atoms, 7×7×7 k-mesh): 19 s on 4 vCPUs (AMD EPYC)."]}}